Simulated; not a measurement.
{"formula": "TiMo", "space_group": "Amm2", "property": "electric field gradients and quadrupole couplings", "method": {"name": "r²SCAN", "program": "dft", "known_error": "In our tests on 74 crystals, 83 quadrupole couplings of various elements lay typically 10% from the measured ones, and within 25% four times in five, though small ones can be far off."}, "notes": ["The gradients are for atoms at rest. Vzz is the tensor's principal value of largest size. A coupling is the size of eQVzz/h, for the isotope's tabulated quadrupole moment Q (Stone, IAEA, INDC(NDS)-0833, 2021). A site's number counts its element's sites in the structure's order."], "caution": "Some of these results are doubtful; see the notes after them.", "structure": {"cell": {"a": 4.433, "b": 6.411, "c": 8.964}, "sites": [["Ti", "2a", 0, 0, 0], ["Ti", "2b", 0.5, 0, 0.2295], ["Ti", "4d", 0, 0.2292, 0.7378], ["Mo", "2a", 0, 0, 0.4809], ["Mo", "2b", 0.5, 0, 0.7421], ["Mo", "4e", 0.5, 0.2459, 0.4876]], "relaxed_in": "r²SCAN", "starting_structure": "a calculated one from the Open Quantum Materials Database"}, "values": {"sites": {"Ti1": {"Vzz_1e21_V_per_m2": -3.23, "asymmetry": 0.37, "Vzz_axis": "along a", "isotope": "49Ti", "quadrupole_coupling_size_MHz": 19.3, "highest_NQR_line_MHz": 4.07}, "Ti2": {"Vzz_1e21_V_per_m2": -3.18, "asymmetry": 0.77, "Vzz_axis": "along c", "isotope": "49Ti", "quadrupole_coupling_size_MHz": 19.0, "highest_NQR_line_MHz": 3.81}, "Ti3": {"Vzz_1e21_V_per_m2": 1.51, "asymmetry": 0.29, "Vzz_axis": "at 63° to its shortest bond (to Mo)", "isotope": "49Ti", "quadrupole_coupling_size_MHz": 9.02, "highest_NQR_line_MHz": 1.92}, "Mo1": {"Vzz_1e21_V_per_m2": 5.06, "asymmetry": 0.72, "isotope": "95Mo", "quadrupole_coupling_size_MHz": 2.69, "highest_NQR_line_MHz": 0.746}, "Mo2": {"Vzz_1e21_V_per_m2": 5.67, "asymmetry": 0.91, "isotope": "95Mo", "quadrupole_coupling_size_MHz": 3.02, "highest_NQR_line_MHz": 0.809}, "Mo3": {"Vzz_1e21_V_per_m2": -1.58, "asymmetry": 0.68, "isotope": "95Mo", "quadrupole_coupling_size_MHz": 0.843, "highest_NQR_line_MHz": 0.235}}}, "ground_state": {"method": "r²SCAN", "program": "dft", "energy_above_hull_meV_per_atom": 43, "magnetic_order": "none"}, "notes_on_the_results": {"notes": ["At Mo1, Mo2 and Mo3, a coarser mesh of k-points may change the gradient by up to a quarter, or by 0.04 × 10²¹ V/m² where it is small.", "Where the asymmetry is near 1, Vzz's sign and axis say little.", "The remaining notes are on the crystal's structure and ground state.", "Another structure of this formula, one from Alexandria in space group Imma, lies 37 meV per atom below the crystal."]}, "run_times": {"this_property": ["r²SCAN single point with electric field gradients, 2 runs (8 atoms): 15 s (1,400 k-points) and 42 s (3,380 k-points) on 16 vCPUs."]}}